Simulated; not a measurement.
{"formula": "Sn4OS3", "space_group": "Pmn2_1", "property": "relaxed structure and formation energy", "method": {"name": "r²SCAN+rVV10", "program": "our DFT code"}, "notes": ["A learned potential took the relaxation's first steps, and DFT finished it. No distortion of lower symmetry was looked for, except any that an order of spins or orbitals brings, so the crystal may be unstable against one.", "The values with spin–orbit coupling rest on a further run, with no atom moved. All the others leave it out. In our tests on six compounds, our DFT code and VASP differed by 0.01 eV per atom on average in the coupling's effect on the formation energy.", "The hull is built from a list of measured and predicted phases of these elements, in the same method. Most of those were relaxed by a learned potential and then loosely by DFT, which in a few left the potential's cell as it was.", "A label such as Sn1 counts that element's sites, in the structure's order.", "Our list of phases has no other structure of this formula, so none was compared."], "caution": "Some of these results are doubtful; see the notes after them.", "values": {"formation_energy_eV_per_atom": -0.639, "energy_above_hull_meV_per_atom": 118, "cohesive_energy_eV_per_atom": 3.88, "band_gap_eV": 0.76, "gap_is_direct": false, "least_direct_gap_eV": 1.49, "density_g_per_cm3": 4.89, "volume_Å3_per_atom": 24.9, "magnetic_order": "none", "formation_energy_with_spin_orbit_eV_per_atom": -0.629, "band_gap_with_spin_orbit_eV": 0.74, "least_direct_gap_with_spin_orbit_eV": 1.45, "dimensions_of_bonding": 3, "is_polar": true, "nearest_neighbours_Å": {"Sn–O": 2.09, "Sn–S": 2.55}, "neighbours": {"Sn1": "3 S (1 at 2.56 and 2 at 2.64 Å) and 2 Sn at 3.32 Å [SnS₃, with angles of 97 and 108°]", "Sn2": "1 O at 2.09 Å and 3 S (1 at 2.55 and 2 at 2.89 Å) [SnOS₃, all to one side, with angles of 77, 94, 98 and 150°]", "Sn3": "1 O at 2.15 Å, 2 S at 2.60 and 2.64 Å and 1 Sn at 3.32 Å [SnOS₂, with angles of 82, 89 and 92°]", "O": "3 Sn (1 at 2.09 and 2 at 2.15 Å)", "S1": "2 Sn at 2.55 and 2.56 Å (106° apart)", "S2": "4 Sn (1 at 2.60, 2 at 2.64 and 1 at 2.89 Å)"}, "lowest_mixture_of_other_formulas": [{"formula": "SnS", "space_group": "Pnma", "share_of_atoms": 0.75, "formation_energy_eV_per_atom": -0.522, "structure_is_from": "the Materials Project"}, {"formula": "SnO2", "space_group": "P4_2/mnm", "share_of_atoms": 0.188, "formation_energy_eV_per_atom": -1.953, "structure_is_from": "the Materials Project"}, {"formula": "Sn", "share_of_atoms": 0.062}], "energy_above_that_mixture_meV_per_atom": 118}, "structure": {"cell": {"a": 9.858, "b": 6.798, "c": 5.945}, "sites": [["Sn", "2a", 0, 0.1115, 0], ["Sn", "2a", 0, 0.7415, 0.4617], ["Sn", "4b", 0.1883, 0.7086, 0.9625], ["O", "2a", 0, 0.6445, 0.7957], ["S", "2a", 0, 0.1051, 0.5696], ["S", "4b", 0.2166, 0.3369, 0.0504]], "relaxed_in": "r²SCAN+rVV10", "before_relaxation": {"source": "a calculated one from the Alexandria database", "space_group": "Pmn2_1", "cell": {"a": 9.86, "b": 7.188, "c": 6.06}, "sites": [["Sn", "2a", 0, 0.109, 0], ["Sn", "2a", 0, 0.758, 0.4633], ["Sn", "4b", 0.1907, 0.6964, 0.9611], ["O", "2a", 0, 0.6514, 0.7913], ["S", "2a", 0, 0.1017, 0.5748], ["S", "4b", 0.2123, 0.3363, 0.0506]]}}, "notes_on_the_results": {"notes": ["Through its 3 S, Sn1 shares corners with 7 Sn (Sn–S–Sn 106 to 131°). Through its 1 O and 3 S, Sn2 shares edges with 2 Sn, and corners with 5 Sn (Sn–S–Sn 104 to 131°). Through its 1 O and 2 S, Sn3 shares an edge with 1 Sn, and corners with 6 Sn (Sn–O/S–Sn 104 to 119°).", "The formation energy is relative to grey Sn, O₂ molecules and orthorhombic S₈.", "No moments survive from a start with parallel spins.", "The band gap is indirect, from the zone-boundary point k = (0.5, 0, 0.5) to the zone-boundary point k = (0, 0.5, 0). The least direct gap lies at the zone-boundary point k = (0.5, 0, 0.5). Here k is in the reciprocal axes of the conventional cell.", "At its size, the gap in r²SCAN+rVV10 is typically 20 to 40% too narrow, by our tests, and can be under half the real one."], "on_the_method": {"known_error": "On compounds with a large volume per atom in our tests, it missed measured formation enthalpies by 0.06 eV per atom and volumes by 1.7% on average. Its competing phases and elements may have used any of our builds. Put on one zero, their energies agreed within 0.13 meV per atom in nine of ten, but about one magnetic run in fifty ended in another state."}}, "run_times": {"relaxation_and_ground_state": ["The learned potential PET-MAD, first guess at the structure, which DFT may not use (16 atoms): 15 s on 4 vCPUs (AMD EPYC).", "Our DFT code, r²SCAN+rVV10 single point, 3 runs (16 atoms): from 15 s (36 k-points) to 29 s (96 k-points) on 4 vCPUs (AMD EPYC), summing to 67 s.", "Our DFT code, r²SCAN+rVV10 relaxation (16 atoms, 24 k-points, 8 steps): 14 s on 16 vCPUs (AMD EPYC).", "Our DFT code, r²SCAN+rVV10 single point with band energies, 3 runs (16 atoms, 72 k-points): from 12 s (bands at 10 k-points) to 23 s (bands at 88 k-points) on 16 vCPUs (AMD EPYC), summing to 50 s.", "Our DFT code, r²SCAN+rVV10+SOC single point with band energies (16 atoms, 36 k-points, bands at 13 k-points): 22 s on 16 vCPUs (AMD EPYC).", "Together these used 28 vCPU-minutes."]}}